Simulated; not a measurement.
{"formula": "SnWO4", "space_group": "P2/c", "property": "band gap", "method": {"name": "HSE06, without phonons or spin–orbit coupling, but for the values that name the coupling", "program": "dft", "known_error": "In our tests on 25 oxides of early transition metals to which it gave 2 to 4 eV, HSE06 missed the measured gap, mostly an edge of absorption, by 0.4 eV on average, and was usually too wide."}, "notes": ["HSE06's band edges were sought on its k-mesh, at points where the ground state's bands lie at or near their edges, and where its own levels pointed to a narrower gap. So a place that symmetry doesn't fix is usually taken from those bands, and is only rough.", "The change that spin–orbit coupling makes to the gap is from HSE06 made self-consistent with it.", "Coordinates of k are in the reciprocal axes of the conventional cell."], "caution": "The crystal's structure or ground state is in some doubt; see the notes after the results.", "values": {"band_gap_eV": 3.1, "gap_type": "indirect", "valence_top_at": "zone-boundary point k = (0.5, 0.5, 0)", "conduction_bottom_at": "near k = (0.49, 0.5, 0.24)", "least_direct_gap_eV": 3.16, "least_direct_gap_at": "near k = (0.44, 0.5, 0.14)", "band_gap_with_spin_orbit_eV": 3.0, "least_direct_gap_with_spin_orbit_eV": 3.1}, "measured": ["Measured on SnWO4 (β, cubic, P213): band gap 2.6 eV.", "Measured on SnWO4 (β, P213): band gap 2.7 eV (approximate).", "Measured on SnWO4 (β (cubic), P213): band gap 2.7 eV (direct, approximate).", "Measured on SnWO4 (β, P213): optical gap 2.91 eV (powder, microcubes)."], "structure": {"cell": {"a": 4.994, "b": 7.529, "c": 5.012, "beta": 84.58}, "sites": [["Sn", "2e", 0, 0.2174, 0.25], ["W", "2f", 0.5, 0.6405, 0.25], ["O", "4g", 0.2674, 0.2129, 0.6279], ["O", "4g", 0.2877, 0.4169, 0.0812]], "relaxed_in": "r²SCAN", "starting_structure": "a calculated one from the Open Quantum Materials Database"}, "ground_state": {"method": "r²SCAN", "program": "dft", "energy_above_hull_meV_per_atom": 47, "band_gap_eV": 2.4, "band_gap_with_spin_orbit_eV": 2.32, "magnetic_order": "none"}, "notes_on_the_results": {"notes": ["The remaining notes are on the crystal's structure and ground state.", "The crystal's relaxation moved far from the starting structure.", "Another structure of this formula, a measured one (COD 9007595) in space group Pnna, lies 45 meV per atom below the crystal."]}, "run_times": {"this_property": ["HSE06 single point with band energies, 2 runs (12 atoms): 11 s (24 k-points, bands at 3 k-points) and 20 s (63 k-points, bands at 10 k-points) on 16 vCPUs (AMD EPYC).", "HSE06+SOC single point with band energies (12 atoms, 24 k-points, bands at 3 k-points): 72 s on 16 vCPUs (AMD EPYC).", "Together these used 27 vCPU-minutes."]}}